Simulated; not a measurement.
{"formula": "La3CoNi", "space_group": "C2/m", "property": "plasma frequency and Fermi velocity", "method": {"name": "r²SCAN", "program": "The DFT code and BoltzTraP2 26.3.1", "known_error": "In our tests on 28 metals, its plasma frequencies missed the measured ones by 13% in the median and were mostly too high, most of all in the magnets Fe and FeSn, at 1.7 and 2.6 times the measured."}, "notes": ["BoltzTraP2 interpolated the bands from 1662 irreducible k-points. The sums over the Fermi surface are at 300 K, without spin–orbit coupling. The plasma frequency is Drude's, unscreened. All electrons are taken to have one mean free path λ, which isn't calculated. Correlations that make electrons heavier are left out.", "These are the figures of the magnetic order that is given, and can change much with that order.", "The remaining notes are on the crystal's structure and ground state.", "r²SCAN puts the magnetic metals Cr, Fe and Co too low in energy beside many of their compounds, so one that has been made can seem unstable, most of all where that element is among its competing phases."], "caution": "The crystal's structure or ground state is in some doubt; see the notes after the results.", "values": {"plasma_frequency_eV": 2.61, "rms_fermi_velocity_1e5_m_per_s": 2.83, "resistivity_times_mean_free_path_1e-16_ohm_m2": 22.0, "lowest_plasma_frequency_eV": 2.18, "highest_plasma_frequency_eV": 3.1, "resistivity_times_mean_free_path_along_best_axis_1e-16_ohm_m2": 16.5, "resistivity_times_mean_free_path_along_worst_axis_1e-16_ohm_m2": 29.2, "spin_polarisation_of_current_percent": 9}, "structure": {"cell": {"a": 14.025, "b": 3.802, "c": 10.411, "beta": 112.7}, "sites": [["La", "4i", 0.1172, 0, 0.1811], ["La", "4i", 0.3608, 0, 0.1438], ["La", "4i", 0.3697, 0, 0.4967], ["Co", "4i", 0.2464, 0, 0.7169], ["Ni", "4i", 0.0349, 0, 0.6454]], "relaxed_in": "r²SCAN", "starting_structure": "a guess, made by putting other elements into another crystal's structure, and relaxing or resizing it with learned potentials"}, "ground_state": {"method": "r²SCAN", "program": "dft", "energy_above_hull_meV_per_atom": 71, "magnetic_order": "ferromagnetic", "kind_of_order_is_decided_in_this_method": false}, "notes_on_the_results": {"notes": ["The plasma frequency is 3.10 eV along b, 2.47 at 14° from the normal to the bc plane and 2.18 at 14° from c, with a root mean square of 2.61.", "The resistivity times λ is 16.5 × 10⁻¹⁶ Ω m² along b, 24.1 at 8° from the normal to the bc plane and 29.2 at 8° from c, with a harmonic mean of 22.0.", "The mean plasma frequency is 1.93 eV for the majority spin and 1.76 eV for the minority spin, which add in squares. In these sums the two spins have 0.41 and 0.42 states per eV and atom, with root-mean-square velocities of 2.97 and 2.68 × 10⁵ m/s. With one relaxation time, the current's spin polarisation is 9%, in favour of the majority spin.", "The remaining notes are on the crystal's structure and ground state.", "The magnetic order is undecided, since the lowest states are too close to rank with confidence. DFT often gives a metal weak moments that the real one lacks, so this one's may not be real."]}, "run_times": {"this_property": ["r²SCAN single point with band energies, 9 runs (10 atoms, 432 k-points, spin-polarised): from 67 s (bands at 85 k-points) to 1.7 min (bands at 554 k-points) on 16 vCPUs (AMD EPYC), summing to 14 min.", "BoltzTraP2, band interpolation and Boltzmann transport, 4 runs (10 atoms): from 4 s (14 bands, 85 irreducible k-points) to 14 s (15 bands, 1,662 irreducible k-points) on 4 vCPUs (AMD EPYC), summing to 28 s.", "Together these used 3.6 vCPU-hours."]}}